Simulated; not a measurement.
{"formula": "Mg3In", "space_group": "Pm-3m", "property": "plasma frequency and Fermi velocity", "method": {"name": "r²SCAN", "program": "The DFT code and BoltzTraP2 26.3.1", "known_error": "In our tests on 28 metals, its plasma frequencies missed the measured ones by 13% in the median and were mostly too high, most of all in the magnets Fe and FeSn, at 1.7 and 2.6 times the measured."}, "notes": ["BoltzTraP2 interpolated the bands from 1360 irreducible k-points. The sums over the Fermi surface are at 300 K, without spin–orbit coupling. The plasma frequency is Drude's, unscreened. All electrons are taken to have one mean free path λ, which isn't calculated. Correlations that make electrons heavier are left out."], "values": {"plasma_frequency_eV": 7.79, "rms_fermi_velocity_1e5_m_per_s": 11.7, "resistivity_times_mean_free_path_1e-16_ohm_m2": 9.69}, "structure": {"cell": {"a": 4.464}, "sites": [["Mg", "3c", 0, 0.5, 0.5], ["In", "1a", 0, 0, 0]], "relaxed_in": "r²SCAN", "starting_structure": "a calculated one from the Materials Project"}, "ground_state": {"method": "r²SCAN", "program": "dft", "energy_above_hull_meV_per_atom": 0, "magnetic_order": "none"}, "run_times": {"this_property": ["r²SCAN single point with band energies, 8 runs (4 atoms, 500 k-points): from 4 s (bands at 44 k-points) to 18 s (bands at 320 k-points) on 4 vCPUs (Intel Xeon), summing to 1.7 min.", "r²SCAN single point with band energies (4 atoms, 500 k-points, bands at 1,360 k-points): 6 s on 16 vCPUs (AMD EPYC).", "BoltzTraP2, band interpolation and Boltzmann transport, 5 runs (4 atoms, 6 bands): from 8 s (231 irreducible k-points) to 26 s (1,360 irreducible k-points) on 4 vCPUs (AMD EPYC), summing to 73 s.", "Together these used 13 vCPU-minutes."]}}